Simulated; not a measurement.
{"formula": "Mg1.857Ni0.143Si", "space_group": "Fm-3m", "property": "random alloy", "of": {"alloy": "(Mg1-xNix)2Si", "x": 0.071}, "method": {"name": "r²SCAN on a special quasirandom cell of 63 atoms, at 0 K and without the entropy of mixing", "program": "The DFT code, and icet 4.0 for the arrangement", "known_error": "We have no test on such alloys, and in our tests on eight alloys of two metals, the mixing energy missed the measured or fitted one by 17 meV per atom on average, and by 48 in Cu–Au."}, "notes": ["The cell holds only 3 Ni atoms, so it is a rough stand-in for a random alloy.", "The distances are means over each shared site's 4 nearest atoms.", "The formation energy is relative to hcp Mg, ferromagnetic fcc Ni and diamond Si."], "caution": "Some of these results are doubtful; see the notes after them.", "values": {"mixing_energy_meV_per_atom": 74.6, "interaction_parameter_eV_per_shared_site": 1.688, "formation_energy_eV_per_atom": -0.142, "net_spin_moment_μB_per_atom": 0.0, "density_g_per_cm3": 2.2, "volume_Å3_per_atom": 20.54, "volume_above_vegards_law_percent": 0.4, "mean_nearest_neighbour_distances_Å": {"Mg–Si": 2.74, "Ni–Si": 2.52}}, "structure": {"cell": {"a": 6.27}, "sites": [[{"Mg": 0.929, "Ni": 0.071}, "8c", 0.25, 0.25, 0.25], ["Si", "4a", 0, 0, 0]], "relaxed_in": "r²SCAN", "starting_structure": "one between the relaxed Mg2Si and Ni2Si, both begun in the structure of Mg2Si, which is a measured one from the Crystallography Open Database"}, "ground_state": {"method": "r²SCAN", "program": "dft", "energy_above_hull_meV_per_atom": 94}, "notes_on_the_results": {"notes": ["The cell has no gap in r²SCAN, so HSE06 wasn't run.", "Among measured and predicted phases the hull is of Mg2Si (Fm-3m) and MgNiSi (Pnma), and lies 19 meV per atom below the end members in this structure, from which the mixing energy is taken.", "The mixing energy takes the end members on the cell's own k-points, and would be 74.3 meV per atom with them on their usual meshes. In our tests on small cells of metals, the k-points left errors of up to 4 meV per atom in the mixing energy.", "Neither end member was found to have moments, and the cell was started with parallel spins on Ni. Another cell, which was started without spin, gave a mixing energy of 74.6 meV per atom, at x = 0.0714. No other start was tried, so a lower state may exist.", "The cell ended with next to no moment.", "The structure is the supercell's average, in Mg2Si's symmetry, and the atoms lie up to 0.73 Å from its sites. A learned potential took the relaxation's first steps, and DFT finished it."]}, "run_times": {"this_property": ["r²SCAN single point, 2 runs (3 atoms): 4 s (5×5×5 k-mesh, spin-polarised) and 4 s (9×9×9 k-mesh) on 4 vCPUs (Intel Xeon).", "r²SCAN relaxation (3 atoms, 7×7×7 k-mesh, 4 steps): 5 s on 4 vCPUs (Intel Xeon).", "r²SCAN single point with band energies, 4 runs (3 atoms, 7×7×7 k-mesh): from 2 s (bands at 8 k-points) to 6 s (bands at 17 k-points) on 4 vCPUs (Intel Xeon), summing to 16 s.", "The learned potential PET-OMat, first guess at the structure, which DFT may not use (3 atoms): 8 s on 4 vCPUs (AMD EPYC).", "r²SCAN single point, 7 runs (3 atoms): from 3 s (1,024 k-points, light settings) to 27 s (1,680 k-points) on 4 vCPUs, summing to 71 s.", "r²SCAN single point, 2 runs (63 atoms, 80 k-points): 2.1 to 2.2 min each on 16 vCPUs (Intel Xeon).", "r²SCAN relaxation, 5 runs (3 atoms): from 3 s (7×7×7 k-mesh, 2 steps) to 10 s (18×18×18 k-mesh, 5 steps) on 4 vCPUs (Intel Xeon), summing to 30 s.", "r²SCAN relaxation, 3 runs (63 atoms, 36 k-points): from 3.8 min (7 steps) to 8.7 min (spin-polarised, 4 steps) on 16 vCPUs (Intel Xeon), summing to 19 min.", "r²SCAN single point with band energies (3 atoms, 11×11×11 k-mesh, bands at 199 k-points): 5 s on 4 vCPUs (Intel Xeon).", "The learned potential PET-OMat, relaxations of the shaken end members, with the choice of their supercell (63 atoms): 19 s on 4 vCPUs (Intel Xeon).", "icet and the learned potential PET-OMat, search for a special quasirandom structure, and its relaxation to start DFT from (63 atoms): 30 s on 4 vCPUs (Intel Xeon).", "r²SCAN relaxation, unconverged (63 atoms, 36 k-points, spin-polarised, 6 steps): 7.9 min on 16 vCPUs (AMD EPYC).", "Together these used 8.5 vCPU-hours.", "Its runs, timed or not, include those on its pure end members."]}}